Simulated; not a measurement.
{"formula": "MgHg4Te5", "space_group": "I-4m2", "property": "surface energy and band edges", "of": {"face": "(1 0 0)", "termination": "MgHg4Te5, with MgHg4Te5 at 2.31 Å beneath it as cut"}, "method": {"name": "r²SCAN+rVV10 on a slab, with HSE06 for the band edges that are marked so", "program": "dft", "known_error": "In our tests on ten faces, ionisation energies were on average 0.4 eV off in HSE06 and 0.8 in r²SCAN, and up to 1.1 and 1.7 too low (MgO), and seven faces' affinities 0.3 and 0.4 eV off on average, and up to 0.9 and 1.2; the surface energy is untested."}, "notes": ["The cut breaks 5.4 Hg–Te (2.82 to 2.83 Å) and 1.3 Mg–Te (2.78 Å) bonds per nm², for the two new faces together.", "The slab is bare and stoichiometric. A learned potential (PET-OMat) chose its cut and starting positions, from which r²SCAN+rVV10 relaxed it, with its middle held. A reconstruction may have been missed.", "The remaining notes are on the crystal's structure and ground state.", "With spin–orbit coupling a gap in r²SCAN+rVV10 is usually too narrow, so it needn't be nearer the real one than the gap without."], "caution": "Some of these results are doubtful; see the notes after them.", "structure": {"cell": {"a": 4.612, "c": 32.401}, "sites": [["Mg", "2a", 0, 0, 0], ["Hg", "4e", 0, 0, 0.1996], ["Hg", "4e", 0, 0, 0.401], ["Te", "2c", 0, 0.5, 0.25], ["Te", "4f", 0, 0.5, 0.0481], ["Te", "4f", 0, 0.5, 0.6493]], "relaxed_in": "r²SCAN+rVV10", "starting_structure": "a calculated one from the Materials Project", "slab": {"atoms": 80, "thickness_A": 18.4, "surface_cell": {"a": 4.61, "b": 32.4, "gamma": 90.0}}}, "values": {"surface_energy_J_per_m2": 0.3, "ionisation_energy_eV": 5.19, "electron_affinity_eV": 5.09, "ionisation_energy_hse06_eV": 5.4, "electron_affinity_hse06_eV": 4.91, "gap_at_face_eV": 0.1, "tensile_surface_stress_averaged_over_directions_N_per_m": 0.3, "outer_atoms_move_out_from_slab_middle_A": {"Te": {"least": 0.18, "greatest": 0.3}, "Mg": -0.55, "Hg": -0.63}}, "ground_state": {"method": "r²SCAN+rVV10", "program": "dft", "energy_above_hull_meV_per_atom": 7, "magnetic_order": "none"}, "notes_on_the_results": {"notes": ["The values leave out spin–orbit coupling, which takes the crystal's gap from 0.10 to 0.00 eV, and can move both band edges. If it inverts the bands, the real face may have states that cross the gap.", "The remaining notes are on the crystal's structure and ground state.", "In r²SCAN+rVV10, a gap as narrow as this crystal's is often half the real one, or less."]}, "run_times": {"this_property": ["The learned potential PET-OMat, first guess at the structure, which DFT may not use (10 atoms): 7 s on 4 vCPUs (AMD EPYC).", "The learned potential PET-OMat, screening and relaxations of candidate slabs, 4 runs (at most 128 atoms): from 45 s (1 face) to 5.9 min (14 faces) on 16 vCPUs (AMD EPYC), summing to 8.7 min.", "r²SCAN+rVV10 single point, 17 runs: from 24 s (50 atoms, 3 k-points, cell with vacuum) to 4.4 min (50 atoms, 48 k-points, cell with vacuum) on 16 vCPUs (AMD EPYC), summing to 26 min.", "r²SCAN+rVV10 single point, 2 runs (20 atoms, 9 k-points, cell with vacuum): 42 to 43 s each on 4 vCPUs (AMD EPYC).", "r²SCAN+rVV10 single point (20 atoms, 75 k-points): 4 s on one H100 GPU.", "r²SCAN+rVV10 single point, 4 runs: from 30 s (10 atoms, 112 k-points) to 97 s (20 atoms, 25 k-points, cell with vacuum) on 4 vCPUs, summing to 3.5 min.", "r²SCAN+rVV10 single point, 2 runs (50 atoms, cell with vacuum): 50 s (7 k-points) and 65 s (10 k-points) on 16 vCPUs (AMD EPYC).", "r²SCAN+rVV10 relaxation in a fixed cell, 2 runs (cell with vacuum): 32 s (20 atoms, 16 k-points, 5 steps) and 70 s (50 atoms, 4 k-points, 7 steps) on 16 vCPUs (AMD EPYC).", "r²SCAN+rVV10 relaxation in a fixed cell (50 atoms, 5 k-points, cell with vacuum, 5 steps): 6 s on one H100 GPU.", "r²SCAN+rVV10 relaxation in a fixed cell, 5 runs (cell with vacuum): from 35 s (20 atoms, 16 k-points, 5 steps) to 2.5 min (80 atoms, 5 k-points, 6 steps) on 16 vCPUs, summing to 7.0 min.", "r²SCAN+rVV10 single point with band energies, 4 runs (cell with vacuum): from 74 s (40 atoms, 25 k-points, bands at 13 k-points) to 4.7 min (80 atoms, 7 k-points, bands at 13 k-points) on 16 vCPUs (AMD EPYC), summing to 12 min.", "r²SCAN+rVV10 single point with band energies, 2 runs (10 atoms, bands at 1 k-point): 13 s (49 k-points) and 18 s (81 k-points) on 4 vCPUs (AMD EPYC).", "HSE06 single point with band energies (10 atoms, 49 k-points, bands at 1 k-point): 27 s on 16 vCPUs (AMD EPYC).", "HSE06 single point with band energies (10 atoms, 49 k-points, bands at 3 k-points): 34 s on 16 vCPUs (AMD EPYC).", "HSE06 single point, 4 runs (cell with vacuum): from 68 s (20 atoms, 9 k-points) to 5.0 min (50 atoms, 4 k-points) on 16 vCPUs (AMD EPYC), summing to 12 min.", "Together these used 19 vCPU-hours and 10 s of an H100.", "These runs were for 6 cuts of its faces together."]}}